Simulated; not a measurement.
{"material": "amorphous SiO₂/largely crystalline HfO₂ with an oxide layer of 75% Ga and 25% Y", "family": "dipole layers between amorphous silica and largely crystalline hafnia", "design": {"dopant": "Ga", "codopant": "Y", "share": 25}, "added_cations_1e14_per_cm2": {"Ga": 5.44, "Y": 1.81}, "method": "Learned potentials made this structure. NEP89 quenched the two films, and PET-MAD relaxed them, and then, with every mass set to 25 u, melted the middle of the stack at 5000 K, held it at 3200 K for 4.5 ps, cooled it to 1400 K in 9 ps and then to 100 K, and relaxed it. r²SCAN at 500 eV (PAW, Γ point, dipole correction) then relaxed it for up to 12 steps, towards 0.12 eV/Å. Atoms tagged 0 stayed where the potentials put them, and those tagged 2 moved as one body. The undoped stacks' and crystalline oxides' values were calculated beforehand in the DFT code, with the same PAW files. A threshold shift is the vacuum step of a blank, which is the same stack with a layer of HfO₂, less this stack's.", "check_against_measurements": "This method missed its check: for six elements, differences between mean shifts were 0.32 V off, where 0.25 was allowed and predicting no change gives 0.44. That supports a large change's direction, and not its size. The other quantities are unchecked. No measured shift was compared for Ga. Measured with Y alone, in other stacks: −0.14 V for 0.1 nm of its oxide, and −0.22 V for 0.7 nm (Zheng et al., IEEE Transactions on Electron Devices, 2022).", "limits": "There is no silicon channel, gate metal or fixed charge, and the layer was put at the interface by hand. The potentials have no explicit long-range electrostatics. PET-MAD's energies favour large dipoles more than r²SCAN's do, so it probably exaggerates differences between layers. The slab's free faces can set its gap. The melt's height is fixed by an assumed volume for each oxide, which the added thickness mostly repeats.", "note": "This is one small glass. Its step scatters from glass to glass by 0.6 to 1.2 V, depending on the layer, so only the mean of many is a prediction. A state's shares are as the DFT code divides it among the atoms, and another division would give other shares.", "zero_of_the_shifts": "The blank only adds HfO₂ to HfO₂, which should shift nothing, yet its vacuum step lies 0.26 ± 0.05 V from that of the stack with no layer, for an unknown cause. So the zero of these shifts is unsure by about that much, and those from the blank were mostly more negative than the measured ones. This layer's mean shift is negative from the blank and positive from the stack with no layer, so the calculation doesn't show which way it moves a threshold.", "threshold_shift_of_all_cells_V": {"mean": -0.03, "standard_error": 0.063, "cells": 128, "mean_from_the_stack_with_no_layer": 0.234}, "r2SCAN": {"vacuum_step_hafnia_less_silica_eV": -2.614, "slab_gap_eV": 3.264, "highest_filled_state_shares": {"O": 0.96, "Si": 0.02, "Hf": 0.0, "Ga": 0.01, "Y": 0.01}, "lowest_empty_state_shares": {"O": 0.4, "Si": 0.0, "Hf": 0.6, "Ga": 0.0, "Y": 0.0}, "threshold_shift_V": 1.245, "largest_force_left_eV_per_angstrom": 0.118, "dopants": {"Ga": {"effective_coordination_number": 3.9, "oxygen_bond_angstrom": 1.837, "share_of_its_oxygens_on_Si": 0.52, "share_of_its_oxygens_on_Hf": 0.48}, "Y": {"effective_coordination_number": 5.08, "oxygen_bond_angstrom": 2.267, "share_of_its_oxygens_on_Si": 0.5, "share_of_its_oxygens_on_Hf": 0.58}}, "Si_O_Si_bridges": 39, "oxygens_on_one_Si": 18, "O_O_bonds": 0}, "structure_from_the_learned_potentials": {"cell_angstrom": [10.5, 10.5, 29.0], "elements": "O O Si O O O O Si Si O O Si O O O Si O O Si Si Si O O Si O O O Si O O Si Si O O O O O Si Si O O O Si Si O O Si O O Si O O O O O O O O O Si O Si Si O O O O Si Si O O Si Hf O O O Hf Hf O O O Hf O Hf O Hf Hf O O Hf Hf O O O O Hf O O O O Hf Hf O Hf Hf O O O O O O O O O Hf Hf Hf Hf O O O O O Hf O O Hf O O O O Hf O O O Hf Hf O O O Hf O O O O Ga O Ga O O O Ga Y Y O O O O Ga O O Ga Ga O", "tags": "10001011101011000110110111110011001110110101000100010101111001010000100011221212111121222222212221121212211211221112122212211111111212221122122111111111111111111111", "positions_angstrom": [[9.692, 1.834, 11.188], [0.514, 7.755, 8.123], [7.578, 5.099, 6.162], [5.448, 2.96, 7.516], [0.101, 9.882, 10.651], [6.96, 9.418, 5.944], [1.057, 5.79, 11.96], [9.982, 6.07, 11.606], [2.609, 0.575, 9.515], [1.35, 4.02, 5.577], [3.895, 9.003, 12.649], [0.034, 3.964, 6.562], [1.28, 1.505, 9.546], [7.936, 9.135, 9.98], [3.249, 5.728, 5.808], [6.077, 6.374, 8.415], [7.47, 6.648, 5.588], [9.923, 6.268, 9.979], [10.391, 0.872, 10.079], [3.808, 7.034, 6.572], [5.6, 4.805, 13.815], [5.65, 4.606, 12.226], [5.039, 7.69, 5.743], [5.372, 9.452, 12.084], [0.612, 7.948, 18.855], [5.447, 9.72, 10.465], [5.826, 0.235, 12.926], [4.952, 5.083, 10.812], [6.71, 7.757, 7.848], [0.316, 5.029, 7.753], [6.832, 10.295, 9.793], [2.475, 9.413, 11.993], [4.504, 6.445, 7.946], [2.979, 3.756, 7.649], [8.998, 4.948, 12.154], [2.867, 0.15, 11.036], [9.537, 7.512, 12.36], [4.164, 3.02, 8.473], [2.031, 5.343, 18.654], [7.893, 2.222, 13.08], [4.05, 3.232, 5.325], [1.985, 6.051, 9.495], [5.555, 2.891, 5.91], [1.008, 9.895, 14.669], [9.461, 0.794, 8.756], [3.743, 1.508, 8.881], [9.966, 0.881, 7.226], [7.24, 1.148, 10.634], [0.534, 10.145, 6.914], [2.902, 4.169, 6.057], [2.411, 9.718, 8.653], [6.0, 6.027, 9.995], [6.595, 4.036, 5.397], [5.749, 7.282, 17.855], [0.008, 2.388, 6.949], [8.555, 10.33, 12.568], [2.756, 5.484, 20.102], [3.694, 5.92, 11.403], [2.039, 8.058, 11.206], [0.559, 6.25, 8.764], [9.084, 4.483, 5.996], [8.298, 1.283, 11.836], [1.488, 8.949, 7.567], [4.505, 3.858, 9.849], [8.576, 0.774, 6.416], [6.12, 1.372, 5.734], [6.996, 5.216, 7.697], [7.029, 0.372, 6.67], [2.233, 6.474, 11.044], [2.605, 8.134, 6.681], [6.599, 0.377, 8.295], [6.583, 7.89, 6.224], [1.711, 1.981, 18.356], [5.42, 5.524, 19.716], [6.521, 5.541, 23.667], [1.602, 0.293, 21.861], [4.385, 3.705, 19.599], [2.713, 9.04, 22.143], [5.265, 6.283, 14.459], [9.379, 3.791, 21.663], [5.268, 1.373, 15.532], [10.254, 4.79, 16.284], [10.231, 0.384, 14.957], [9.333, 3.661, 19.464], [4.079, 2.043, 23.631], [9.521, 7.229, 19.558], [0.126, 0.29, 23.248], [4.132, 0.294, 21.667], [9.327, 2.043, 23.623], [2.716, 2.043, 22.152], [7.963, 5.54, 22.139], [9.326, 5.546, 23.619], [6.522, 9.036, 23.668], [0.384, 5.219, 18.7], [1.27, 2.041, 23.675], [5.378, 0.287, 23.252], [4.129, 3.79, 21.668], [0.509, 8.394, 15.021], [3.53, 8.856, 17.67], [6.848, 3.788, 21.86], [4.314, 7.483, 19.379], [5.376, 7.288, 23.246], [4.613, 3.917, 14.764], [5.377, 3.789, 23.253], [7.965, 2.04, 22.145], [3.377, 0.998, 17.845], [5.536, 4.288, 17.393], [1.599, 3.791, 21.862], [2.954, 6.486, 17.954], [2.988, 9.084, 20.038], [9.376, 7.29, 21.656], [6.849, 0.289, 21.858], [8.452, 4.327, 17.682], [2.744, 3.905, 18.158], [6.217, 2.971, 15.951], [0.124, 3.791, 23.251], [7.042, 9.046, 18.307], [2.713, 5.542, 22.145], [1.269, 5.543, 23.669], [9.381, 0.294, 21.66], [1.618, 5.219, 16.034], [4.127, 7.288, 21.661], [6.522, 2.037, 23.672], [4.54, 0.384, 19.453], [8.249, 2.056, 19.933], [0.241, 2.255, 19.729], [9.496, 0.433, 19.495], [2.957, 2.088, 20.054], [2.314, 10.325, 15.526], [8.465, 10.432, 17.936], [5.431, 9.101, 15.295], [0.124, 7.29, 23.243], [0.822, 0.125, 18.518], [1.596, 7.291, 21.851], [4.079, 9.039, 23.618], [7.963, 9.04, 22.137], [4.181, 10.278, 16.247], [7.89, 1.891, 15.897], [6.847, 7.29, 21.85], [1.271, 9.038, 23.668], [6.894, 5.638, 18.313], [9.328, 9.041, 23.613], [4.077, 5.543, 23.623], [9.894, 3.48, 14.767], [0.207, 2.71, 17.113], [1.903, 9.128, 18.457], [5.713, 10.438, 17.782], [9.125, 9.038, 11.331], [1.409, 9.902, 13.094], [5.499, 2.14, 19.544], [5.647, 9.023, 19.829], [9.485, 7.666, 14.393], [7.225, 0.155, 14.465], [3.693, 5.517, 16.09], [7.898, 8.468, 14.794], [8.287, 5.469, 19.987], [7.031, 4.297, 14.473], [9.337, 6.048, 15.18], [6.226, 7.851, 14.228], [8.477, 9.005, 19.998], [8.233, 7.248, 18.046], [8.614, 3.856, 13.497], [9.729, 1.889, 15.752], [6.307, 8.158, 12.454]]}, "structure_after_r2SCAN": {"cell_angstrom": [10.5, 10.5, 29.0], "elements": "O O Si O O O O Si Si O O Si O O O Si O O Si Si Si O O Si O O O Si O O Si Si O O O O O Si Si O O O Si Si O O Si O O Si O O O O O O O O O Si O Si Si O O O O Si Si O O Si Hf O O O Hf Hf O O O Hf O Hf O Hf Hf O O Hf Hf O O O O Hf O O O O Hf Hf O Hf Hf O O O O O O O O O Hf Hf Hf Hf O O O O O Hf O O Hf O O O O Hf O O O Hf Hf O O O Hf O O O O Ga O Ga O O O Ga Y Y O O O O Ga O O Ga Ga O", "tags": "10001011101011000110110111110011001110110101000100010101111001010000100011221212111121222222212221121212211211221112122212211111111212221122122111111111111111111111", "positions_angstrom": [[9.746, 1.771, 11.205], [0.514, 7.755, 8.123], [7.578, 5.099, 6.162], [5.448, 2.96, 7.516], [0.138, 9.827, 10.603], [6.96, 9.418, 5.944], [1.119, 5.738, 11.948], [10.045, 5.994, 11.59], [2.63, 0.562, 9.518], [1.35, 4.02, 5.577], [3.998, 8.999, 12.672], [0.034, 3.964, 6.562], [1.3, 1.485, 9.568], [7.971, 9.099, 9.939], [3.249, 5.728, 5.808], [6.077, 6.374, 8.415], [7.47, 6.648, 5.588], [9.94, 6.236, 9.982], [10.416, 0.827, 10.064], [3.808, 7.034, 6.572], [5.786, 4.711, 13.754], [5.763, 4.546, 12.17], [5.039, 7.69, 5.743], [5.481, 9.407, 12.092], [0.912, 7.809, 18.749], [5.501, 9.699, 10.481], [5.977, 0.159, 12.952], [5.004, 5.056, 10.798], [6.71, 7.757, 7.848], [0.316, 5.029, 7.753], [6.871, 10.269, 9.776], [2.583, 9.389, 11.997], [4.504, 6.445, 7.946], [2.979, 3.756, 7.649], [9.102, 4.839, 12.137], [2.929, 0.122, 11.028], [9.597, 7.437, 12.331], [4.164, 3.02, 8.473], [2.299, 5.206, 18.545], [7.998, 2.122, 13.116], [4.05, 3.232, 5.325], [1.998, 6.068, 9.488], [5.555, 2.891, 5.91], [1.145, 9.791, 14.668], [9.461, 0.794, 8.756], [3.743, 1.508, 8.881], [9.966, 0.881, 7.226], [7.301, 1.094, 10.652], [0.534, 10.145, 6.914], [2.902, 4.169, 6.057], [2.411, 9.718, 8.653], [6.019, 6.035, 9.996], [6.595, 4.036, 5.397], [6.036, 7.166, 17.752], [0.008, 2.388, 6.949], [8.661, 10.237, 12.552], [3.047, 5.318, 19.993], [3.738, 5.863, 11.418], [2.126, 8.022, 11.256], [0.559, 6.25, 8.764], [9.084, 4.483, 5.996], [8.364, 1.199, 11.847], [1.488, 8.949, 7.567], [4.53, 3.842, 9.847], [8.576, 0.774, 6.416], [6.12, 1.372, 5.734], [6.996, 5.216, 7.697], [7.029, 0.372, 6.67], [2.288, 6.441, 11.037], [2.605, 8.134, 6.681], [6.599, 0.377, 8.295], [6.583, 7.89, 6.224], [1.972, 1.859, 18.3], [5.722, 5.427, 19.644], [6.845, 5.426, 23.56], [1.926, 0.178, 21.754], [4.676, 3.61, 19.464], [3.037, 8.924, 22.036], [5.449, 6.184, 14.402], [9.703, 3.676, 21.556], [5.413, 1.278, 15.489], [10.437, 4.68, 16.206], [10.37, 0.258, 15.007], [9.651, 3.534, 19.346], [4.403, 1.928, 23.525], [9.816, 7.106, 19.442], [0.45, 0.174, 23.142], [4.456, 0.178, 21.56], [9.651, 1.927, 23.516], [3.04, 1.927, 22.045], [8.287, 5.425, 22.032], [9.65, 5.43, 23.512], [6.846, 8.92, 23.561], [0.655, 5.105, 18.657], [1.594, 1.926, 23.568], [5.701, 0.172, 23.145], [4.453, 3.674, 21.561], [0.662, 8.275, 14.952], [3.811, 8.705, 17.576], [7.172, 3.673, 21.754], [4.611, 7.372, 19.264], [5.7, 7.172, 23.139], [4.797, 3.818, 14.701], [5.701, 3.674, 23.146], [8.289, 1.924, 22.038], [3.625, 0.844, 17.788], [5.762, 4.159, 17.366], [1.923, 3.676, 21.755], [3.243, 6.349, 17.874], [3.281, 8.966, 19.938], [9.7, 7.174, 21.549], [7.173, 0.174, 21.751], [8.714, 4.238, 17.585], [2.996, 3.764, 18.048], [6.378, 2.865, 15.884], [0.448, 3.675, 23.144], [7.313, 8.93, 18.169], [3.037, 5.427, 22.039], [1.592, 5.428, 23.562], [9.704, 0.179, 21.554], [1.814, 5.108, 16.041], [4.451, 7.173, 21.555], [6.846, 1.922, 23.565], [4.844, 0.287, 19.357], [8.552, 1.938, 19.818], [0.553, 2.126, 19.702], [9.771, 0.304, 19.392], [3.266, 1.979, 19.953], [2.457, 10.172, 15.544], [8.756, 10.311, 17.82], [5.643, 8.986, 15.262], [0.448, 7.175, 23.136], [1.1, -0.005, 18.46], [1.92, 7.176, 21.744], [4.403, 8.923, 23.511], [8.287, 8.924, 22.031], [4.372, 10.161, 16.163], [8.043, 1.798, 15.884], [7.171, 7.174, 21.743], [1.595, 8.922, 23.561], [7.172, 5.529, 18.227], [9.652, 8.926, 23.506], [4.401, 5.428, 23.516], [10.096, 3.318, 14.735], [0.368, 2.606, 17.146], [2.188, 9.007, 18.358], [5.979, 10.325, 17.673], [9.173, 8.96, 11.273], [1.524, 9.898, 13.099], [5.791, 2.038, 19.45], [5.949, 8.909, 19.719], [9.643, 7.552, 14.315], [7.406, 0.037, 14.463], [3.877, 5.429, 15.973], [8.07, 8.338, 14.788], [8.58, 5.347, 19.889], [7.211, 4.222, 14.432], [9.547, 5.899, 15.044], [6.411, 7.747, 14.171], [8.774, 8.894, 19.886], [8.527, 7.129, 17.944], [8.8, 3.732, 13.485], [9.877, 1.77, 15.786], [6.409, 8.094, 12.41]]}, "run_times": ["melt and quench of 2 cells with the learned potential PET-MAD, 64 runs (164 atoms): 2,656 to 9,174 s each on 4 vCPUs (AMD EPYC, Intel Xeon).", "r²SCAN relaxation, 128 runs (164 atoms): 116 to 869 s each on 16 vCPUs (AMD EPYC, Intel Xeon).", "HSE06 single point, 4 runs (164 atoms): 796 to 1,583 s each on 16 vCPUs (Intel Xeon)."]}